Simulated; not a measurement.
{"formula": "YTiSbO6", "space_group": "P-31c", "property": "band gap", "method": {"name": "HSE06, without phonons or spin–orbit coupling, but for the values that name the coupling", "program": "dft"}, "notes": ["HSE06's band edges were sought on its k-mesh, at points where the ground state's bands lie at or near their edges, and where its own levels pointed to a narrower gap. So a place that symmetry doesn't fix is usually taken from those bands, and is only rough.", "The change that spin–orbit coupling makes to the gap is from HSE06 made self-consistent with it.", "Coordinates of k are in the reciprocal axes of the conventional cell."], "structure": {"cell": {"a": 5.17, "c": 9.718}, "sites": [["Y", "2b", 0, 0, 0], ["Ti", "2c", "1/3", "2/3", 0.25], ["Sb", "2d", "2/3", "1/3", 0.25], ["O", "12i", 0.002, 0.3626, 0.1392]], "relaxed_in": "r²SCAN", "starting_structure": "a calculated one from the Alexandria database"}, "values": {"band_gap_eV": 4.75, "gap_type": "indirect", "valence_top_at": "near k = (0.33, 0, 0)", "conduction_bottom_at": "Γ", "least_direct_gap_eV": 4.81, "least_direct_gap_at": "Γ", "band_gap_with_spin_orbit_eV": 4.75, "least_direct_gap_with_spin_orbit_eV": 4.81}, "ground_state": {"method": "r²SCAN", "program": "dft", "energy_above_hull_meV_per_atom": 20, "band_gap_eV": 3.5, "band_gap_with_spin_orbit_eV": 3.5, "magnetic_order": "none"}, "notes_on_the_results": {"on_the_method": {"known_error": "In our tests on 35 oxides of early transition metals to which it gave over 4 eV, HSE06's gap was always wider than the measured one, mostly an edge of absorption, by 1.0 eV on average."}}, "run_times": {"this_property": ["HSE06 single point with band energies (18 atoms, 32 k-points, bands at 1 k-point): 17 s on 16 vCPUs (AMD EPYC).", "HSE06+SOC single point with band energies (18 atoms, 32 k-points, bands at 1 k-point): 94 s on 32 vCPUs (AMD EPYC).", "Together these used 55 vCPU-minutes."]}}